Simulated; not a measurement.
{"formula": "Co2Rh", "space_group": "C2/m", "property": "magnetic moments under pressure", "method": {"name": "r²SCAN, from cells of slightly less and more volume with the shape and atoms relaxed, at 0 K", "program": "dft", "known_error": "In our tests of r²SCAN on three strongly magnetic metals, the net moment's fall with pressure was within 12% of the measured one in two of them, but three times too small in YFe₂, and in 29 crystals whose d ln m/d ln V was 1 or more, another meta-GGA found no magnetic order in half, and typically differed by a factor of two in the rest."}, "notes": ["The remaining notes are on the crystal's structure and ground state.", "r²SCAN puts the magnetic metals Cr, Fe and Co too low in energy beside many of their compounds, so one that has been made can seem unstable, most of all where that element is among its competing phases.", "r²SCAN can give a metal moments that are too large, or that the real one lacks, and can choose the wrong order."], "caution": "The crystal's structure or ground state is in some doubt; see the notes after the results.", "structure": {"cell": {"a": 9.15, "b": 2.752, "c": 6.073, "beta": 108.82}, "sites": [["Co", "4i", 0.0259, 0, 0.2495], ["Co", "4i", 0.346, 0, 0.9589], ["Rh", "4i", 0.3323, 0, 0.3851]], "relaxed_in": "r²SCAN", "starting_structure": "a calculated one from the Alexandria database"}, "values": {"log_moment_slope_with_log_volume": 0.59, "hydrostatic_bulk_modulus_GPa": 209}, "ground_state": {"method": "r²SCAN", "program": "dft", "energy_above_hull_meV_per_atom": 10, "magnetic_order": "ferromagnetic"}, "notes_on_the_results": {"notes": ["With 2% less and more volume (steps of 0.02 in ln V), and the shape and atoms relaxed, in the same magnetic order, the pressure changes by +4.43 and −3.93 GPa, which is a bulk modulus of 209 GPa. Each 1% of volume changes a by 0.35%, b by 0.51% and c by 0.16%, and the angles too.", "The integral of the spin density's size, which is 1.83 μB per atom, changes by −1.20% when squeezed and by +1.15% when stretched, so d ln m/d ln V is 0.59. The net moment changes by −0.057 and +0.057 μB per formula unit.", "The remaining notes are on the crystal's structure and ground state.", "The ground state leaves out spin–orbit coupling, which is strong on Rh, and can change or remove the moments, and with them the order and any gap."]}, "run_times": {"this_property": ["r²SCAN relaxation in a fixed cell, 9 runs (6 atoms, 1,440 k-points, spin-polarised): from 27 s to 68 s (both of those: 4 steps) on 16 vCPUs, summing to 7.0 min."]}}